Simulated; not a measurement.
{"material": "amorphous Si₃N₄", "defect": "S in place of N", "method": "These results are calculated by density functional theory, in the hybrid HSE06 unless a key names another functional. The film is modelled by 6 periodic cells, with no surface, which were chosen from 32 for a low energy, a wide gap and few dangling bonds. First learned NEP potentials quenched them from the melt at about 20 K/ps and a chosen density, with springs against gas molecules, and the learned PET-MAD-S 1.6 annealed those. r²SCAN then aged each by keeping whichever of over 100 local disturbances lowered it, and r²SCAN+rVV10 relaxed it to zero stress. Plain r²SCAN then relaxed its atoms once more. Each site is a random N atom of a cell. The film only relaxes about the defect, and isn't melted or annealed with it, so an impurity that was there during growth may be bonded otherwise. Our plane-wave PAW DFT code relaxed each charge at fixed volume and spin, first in r²SCAN (500 eV) from distorted starts and from the neighbouring charges' structures, and then in HSE06 (450 eV) from the best of those, at Γ. Spin–orbit coupling and zero-point motion are left out. Charged cells have Kumagai and Oba's correction, and vertical levels that of Gake et al., both in our own code, with the film's dielectric constants from perturbation theory in r²SCAN, at Γ in one to three of its cells.", "known_error": "In our tests, mostly on vacancies, H and main-group guests in oxides and nitrides, a site's thermodynamic level in HSE06 moved by 0.05 eV in VASP at the same structures (root mean square), by 0.2 in a cell four times as large, and by 0.2 with 60% more starts, which moved a mean of six sites by 0.1. Most hardly moved, and a few by 1 eV or more. Those starts moved HSE06's vertical levels by 0.4 eV, and formation energies in both HSE06 and r²SCAN by 0.2, apart from two sites in Si₃N₄. Where we compared them, HSE06's gaps of such cells lay from about 1.5 eV under measured ones (SiO₂ and AlN) to about 1 over (Nb₂O₅), so whether a level near an edge is in a real film's gap isn't settled.", "check_against_measurements": "We found no measured level of an identified defect in an amorphous nitride. In HSE06, eleven vertical levels in amorphous oxides were 0.9 eV from measured absorption, photoemission and detrapping energies (root mean square), which misses our bar of 0.6, though an absorption also has the attraction that these leave out. The error in a change was 1.2 eV, against 2.1 for predicting none. HSE06's thermodynamic levels in two silicate glasses failed against redox potentials in melts: under 80% of pairs were in order, and changes were worse than predicting none. A melt compensates each charge and these cells don't, and the errors follow the defect's charge, by about 1 eV for each unit.", "warnings": ["Some of these results are doubtful; see the notes after them."], "definitions": "A level is the Fermi level at which two relaxed charges are equal in energy, whatever barrier lies between them. A vertical level keeps the atoms of its first charge, and has no attraction between electron and hole. Each method's edges are its own highest filled and lowest empty levels of the same cell with nothing added. They can be tail states, and they and the film's own traps can lie on the miscoordinated atoms that a fast quench leaves. U is the level at which a charge gains an electron less that at which it loses one. It is given only at sites where every carrier is on or beside the defect, so its mean needn't be the difference of the mean levels. A carrier counts as spread if under about half of it lies in a sphere of 15 atoms' volume. So small a cell can't hold a shallow, hydrogen-like state. A state with no unpaired electron is spin-restricted. Each method has its own state of each charge, which is the lowest that it found, except that one with a spread carrier has to be 0.7 eV lower to count, and one with a carrier trapped elsewhere 0.5 eV. Charges that weren't tried can be lower, as the film itself can trap further carriers. A bond is any contact within 0.45 Å of the covalent radii's sum that no third atom bridges at over 80°. Formation energies have the Fermi level at the method's own valence edge, and exchange atoms with orthorhombic S₈ and N₂ molecules. They leave out what the glass itself gained, where undoing the defect shows a gain. An atom's spin or share is that in its Voronoi cell.", "charges_tried": ["+2", "+1", "0", "−1"], "site": "3 of 6", "place_angstrom": [7.56, 7.81, 6.54], "bonds_of_the_N_that_was_there_in_r2scan": "Si at 1.69, Si at 1.70, Si at 1.76 Å", "the_host_cells_atoms_by_number_of_bonds_in_r2scan": {"N": {"2": 2, "3": 58, "4": 4}, "Si": {"4": 46, "5": 2}}, "structure_before_relaxing_made_from_the_r2scan_host": {"lattice_angstrom": [[10.363, -0.041, -0.136], [-0.044, 10.863, -0.003], [-0.137, -0.004, 10.615]], "positions_angstrom": {"N1": [3.04, 2.51, 8.43], "N2": [-0.09, 9.05, 1.24], "N3": [1.96, 9.87, 6.26], "N4": [-0.07, 11.38, 4.75], "N5": [0.28, 3.41, 8.57], "N6": [6.81, 1.57, 6.49], "N7": [0.49, 6.35, 8.91], "N8": [5.92, 7.85, 3.99], "N9": [4.31, 0.57, 6.84], "N10": [3.05, 3.86, 4.14], "N11": [4.93, 1.54, 4.39], "N12": [10.06, 4.34, 0.41], "N13": [9.51, 6.53, 1.94], "N14": [2.11, 1.58, 4.83], "N15": [7.26, 5.48, 0.38], "N16": [8.99, 7.84, 4.51], "N17": [4.69, 0.67, 9.92], "N18": [4.78, 9.0, 10.05], "N19": [0.64, 0.8, 7.42], "N20": [9.69, 5.72, 6.24], "N21": [2.15, 7.24, 5.91], "N22": [6.83, 2.34, 9.8], "N23": [4.6, 6.34, 0.4], "N24": [0.63, 3.12, 2.92], "N25": [9.13, 1.8, 0.97], "N26": [2.05, 4.66, 6.71], "N27": [8.69, 7.51, 9.84], "N28": [7.23, 5.23, 6.66], "N29": [8.1, 3.93, 2.38], "N30": [4.66, 8.51, 6.81], "N31": [4.69, 3.41, 6.43], "N32": [3.4, 6.92, 8.5], "N33": [0.88, 5.75, 4.14], "N34": [4.54, 5.79, 5.53], "N35": [4.69, 3.61, 0.44], "N36": [1.81, 2.39, 0.62], "N37": [10.05, 8.76, 7.19], "N38": [7.55, 8.2, 1.79], "N39": [2.55, 10.18, 0.77], "N40": [6.65, 3.65, 4.76], "N41": [8.69, -0.62, 2.88], "N42": [6.31, 1.79, 1.8], "N43": [3.6, 1.41, 2.37], "N44": [8.1, 1.71, 3.92], "N45": [8.73, 0.95, 8.56], "N46": [0.87, 8.62, 3.64], "N47": [9.04, 2.95, 6.47], "N48": [3.75, 7.38, 2.89], "N49": [0.96, 0.48, 2.42], "N50": [7.62, 5.99, 4.08], "N51": [3.59, 9.48, 4.52], "N52": [2.67, 10.45, 8.66], "N53": [5.63, 10.14, 2.57], "N54": [8.56, 5.0, 8.76], "N55": [6.17, 7.05, 8.76], "N56": [2.23, 7.42, 0.35], "N57": [7.39, 10.55, 0.2], "N58": [5.56, 5.2, 2.7], "N59": [2.22, 4.71, 9.71], "N60": [8.18, 10.38, 5.86], "N61": [0.71, 9.08, 9.41], "N62": [2.53, 4.99, 1.76], "N63": [6.62, 9.94, 8.14], "Si64": [9.86, 1.98, 7.73], "Si65": [3.51, 10.14, 10.1], "Si66": [7.54, 6.21, 9.46], "Si67": [3.42, 2.16, 3.93], "Si68": [7.61, 0.29, 7.33], "Si69": [-0.07, 7.1, 3.56], "Si70": [3.61, 1.02, 8.36], "Si71": [1.25, 0.56, 5.87], "Si72": [4.93, 6.43, 3.76], "Si73": [6.28, 8.32, 7.52], "Si74": [5.98, 10.22, 9.72], "Si75": [1.0, 5.84, 5.91], "Si76": [5.22, 0.94, 2.8], "Si77": [3.81, 9.92, 6.21], "Si78": [7.52, 7.58, 3.44], "Si79": [2.05, 8.69, 4.9], "Si80": [8.7, 0.21, 4.36], "Si81": [7.75, 2.52, 5.39], "Si82": [1.98, 3.71, 8.28], "Si83": [2.07, 6.41, 9.5], "Si84": [8.74, 4.54, 7.14], "Si85": [10.15, 4.77, 9.37], "Si86": [2.92, 3.82, 0.46], "Si87": [9.01, 7.86, 0.9], "Si88": [2.27, 0.89, 1.43], "Si89": [0.0, 9.91, 2.71], "Si90": [6.99, 4.6, 3.44], "Si91": [5.61, 5.08, 0.93], "Si92": [0.8, 1.6, 3.7], "Si93": [5.21, 1.77, 6.05], "Si94": [1.71, 4.5, 3.22], "Si95": [7.26, 9.9, 1.81], "Si96": [1.07, 9.98, 7.97], "Si97": [3.63, 7.11, 6.8], "Si98": [0.2, 2.86, 1.2], "Si99": [5.88, 4.57, 6.0], "Si100": [3.42, 4.32, 5.73], "Si101": [7.94, 2.22, 2.23], "Si102": [5.66, 2.2, 0.15], "Si103": [3.22, 6.58, 1.46], "Si104": [8.75, 5.05, 1.27], "Si105": [8.83, 8.81, 6.04], "Si106": [4.71, 7.31, 9.63], "Si107": [1.38, 8.93, 0.37], "Si108": [10.0, 7.84, 8.69], "Si109": [8.15, 6.4, 5.68], "Si110": [8.03, 1.26, 10.16], "Si111": [4.7, 8.87, 3.36], "S112": [7.56, 7.81, 6.54]}}, "gap_in_hse06_ev": 4.19, "gap_in_r2scan_ev": 3.3, "levels": [{"charges": "+2/+1", "above_valence_edge_in_hse06_ev": -0.11, "below_conduction_edge_in_hse06_ev": 4.29, "above_valence_edge_in_r2scan_ev": -0.57, "notes_on_hse06": ["Here it lies below the valence edge, so charge +2 is at best metastable.", "Here the spin changes on the atoms beside the S, and hardly on the S itself."]}, {"charges": "+1/0", "above_valence_edge_in_hse06_ev": 2.45, "below_conduction_edge_in_hse06_ev": 1.74, "above_valence_edge_in_r2scan_ev": 1.77, "notes_on_hse06": ["Here a carrier lies mainly on the film's atoms beyond the defect's first neighbours at charge 0, in a trap that the film has anyway or that the defect made."]}, {"charges": "0/−1", "above_valence_edge_in_hse06_ev": 3.38, "below_conduction_edge_in_hse06_ev": 0.81, "above_valence_edge_in_r2scan_ev": 2.77, "notes_on_hse06": ["Here a carrier lies mainly on the film's atoms beyond the defect's first neighbours at charge 0, in a trap that the film has anyway or that the defect made."]}], "vertical_levels": [{"from_charge": "+2", "to_charge": "+1", "above_valence_edge_in_hse06_ev": 1.04, "below_conduction_edge_in_hse06_ev": 3.15}], "states_in_hse06": [{"charge": "+2", "unpaired_electrons": 1, "carriers": "on or beside the defect", "formation_energy_in_r2scan_ev": 3.53, "correction_included_in_hse06_ev": 0.96, "bonds_of_the_added_S": "Si at 2.07, Si at 2.09, Si at 2.16 Å", "atoms_with_most_spin": [{"atom": "N28", "spin": 0.6, "from_the_added_atom_angstrom": 2.6, "bonds": "Si at 1.69, Si at 1.84, Si at 1.84 Å"}, {"atom": "N40", "spin": 0.26, "from_the_added_atom_angstrom": 4.5, "bonds": "Si at 1.68, Si at 1.71, Si at 1.72 Å"}], "other_minima": [{"uncorrected_energy_over_this_in_hse06_ev": -0.29, "unpaired_electrons": 1, "carriers": "some trapped elsewhere in the film"}], "unpaired_electrons_tried_in_either_method": [1], "starts": {"HSE06": 2, "r²SCAN": 18}, "largest_force_ev_per_angstrom": 0.024, "relaxed_positions_of_atoms_that_moved_over_0.15_angstrom": {"N5": [0.17, 3.55, 8.4], "N20": [9.85, 5.59, 6.17], "N28": [7.44, 5.02, 6.46], "N50": [7.72, 5.94, 3.93], "Si73": [6.0, 8.47, 7.78], "Si84": [9.02, 4.39, 7.17], "Si105": [9.04, 8.86, 5.97], "Si109": [8.43, 6.18, 5.42], "S112": [7.67, 7.59, 6.87]}}, {"charge": "+1", "unpaired_electrons": 0, "lowest_of_the_charges_tried_at_fermi_levels": "below 2.45 eV", "formation_energy_in_r2scan_ev": 2.96, "correction_included_in_hse06_ev": 0.3, "bonds_of_the_added_S": "Si at 2.05, Si at 2.08, Si at 2.16 Å", "unpaired_electrons_tried_in_either_method": [0], "starts": {"HSE06": 1, "r²SCAN": 10}, "largest_force_ev_per_angstrom": 0.014, "relaxed_positions_of_atoms_that_moved_over_0.15_angstrom": {"N20": [9.79, 5.61, 6.2], "N28": [7.35, 5.11, 6.54], "N37": [10.2, 8.77, 7.17], "N50": [7.7, 5.93, 3.94], "N63": [6.54, 10.06, 8.19], "Si73": [6.0, 8.48, 7.78], "Si105": [9.05, 8.88, 5.96], "Si109": [8.34, 6.17, 5.48], "S112": [7.69, 7.66, 6.89]}}, {"charge": "0", "unpaired_electrons": 1, "carriers": "some trapped elsewhere in the film", "lowest_of_the_charges_tried_at_fermi_levels": "above 2.45 eV and below 3.38 eV", "formation_energy_in_r2scan_ev": 4.73, "bonds_of_the_added_S": "Si at 2.05, Si at 2.08, Si at 2.18 Å", "atoms_with_most_spin": [{"atom": "Si97", "spin": 0.56, "from_the_added_atom_angstrom": 4.2, "bonds": "N at 1.73, N at 1.78, N at 1.78 Å"}, {"atom": "N34", "spin": 0.11, "from_the_added_atom_angstrom": 3.9, "bonds": "Si at 1.72, Si at 1.74, Si at 1.78 Å"}], "other_minima": [{"uncorrected_energy_over_this_in_hse06_ev": 0.65, "unpaired_electrons": 1}], "unpaired_electrons_tried_in_either_method": [1], "starts": {"HSE06": 3, "r²SCAN": 17}, "largest_force_ev_per_angstrom": 0.029, "relaxed_positions_of_atoms_that_moved_over_0.15_angstrom": {"N5": [0.24, 3.51, 8.47], "N20": [9.81, 5.61, 6.19], "N28": [7.38, 5.07, 6.47], "N30": [4.51, 8.6, 6.94], "N32": [3.19, 7.24, 8.77], "N34": [4.74, 5.61, 5.24], "N40": [6.68, 3.56, 4.62], "N50": [7.72, 5.91, 3.9], "N55": [6.03, 7.12, 8.88], "N56": [2.1, 7.4, 0.54], "N63": [6.54, 10.07, 8.2], "Si73": [5.97, 8.49, 7.78], "Si74": [5.94, 10.36, 9.8], "Si83": [1.97, 6.46, 9.65], "Si97": [3.51, 7.13, 7.07], "Si99": [5.95, 4.51, 5.85], "Si105": [9.03, 8.85, 5.98], "Si106": [4.6, 7.41, 9.78], "Si109": [8.36, 6.14, 5.44], "S112": [7.63, 7.63, 6.86]}}, {"charge": "−1", "unpaired_electrons": 0, "carriers": "on or beside the defect", "lowest_of_the_charges_tried_at_fermi_levels": "above 3.38 eV", "formation_energy_in_r2scan_ev": 7.51, "correction_included_in_hse06_ev": 0.05, "bonds_of_the_added_S": "Si at 2.08, Si at 2.13, Si at 2.18 Å", "shortest_new_or_shortened_unbridged_contacts_between_the_films_cations": ["Si79–Si105 at 2.30 Å"], "other_minima": [{"uncorrected_energy_over_this_in_hse06_ev": -0.42, "unpaired_electrons": 0, "carriers": "some trapped elsewhere in the film"}, {"uncorrected_energy_over_this_in_hse06_ev": -0.12, "unpaired_electrons": 2, "carriers": "some away from the defect"}], "unpaired_electrons_tried_in_either_method": [0, 2], "starts": {"HSE06": 3, "r²SCAN": 21}, "largest_force_ev_per_angstrom": 0.032, "relaxed_positions_of_atoms_that_moved_over_0.15_angstrom": {"N16": [9.0, 7.67, 4.44], "N21": [1.86, 7.32, 6.1], "N28": [7.29, 5.16, 6.51], "N30": [4.46, 8.58, 6.87], "N32": [3.25, 7.06, 8.68], "N34": [4.64, 5.69, 5.36], "N37": [10.0, 8.99, 7.48], "N50": [7.64, 5.88, 3.9], "N51": [3.85, 9.78, 4.44], "N52": [2.62, 10.58, 8.75], "N56": [2.16, 7.37, 0.53], "N61": [0.85, 9.04, 9.52], "Si73": [5.99, 8.45, 7.67], "Si77": [3.76, 10.01, 6.04], "Si79": [1.15, 8.76, 5.31], "Si83": [1.97, 6.43, 9.66], "Si90": [6.93, 4.5, 3.33], "Si96": [1.05, 10.08, 8.13], "Si97": [3.25, 7.41, 7.06], "Si105": [9.34, 8.94, 5.91], "Si108": [10.0, 7.92, 8.81], "Si109": [8.29, 6.2, 5.43], "S112": [7.75, 7.75, 6.8]}}], "notes_on_the_results": {"warnings": ["In Si₃N₄, in both HSE06 and r²SCAN, a longer search lowered a few sites of defects in place of N by 2 eV or more, as the network rebonded about them, so these formation energies are the least settled."]}}